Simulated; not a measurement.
{"formula": "Ca8LaPd6", "space_group": "R-3", "property": "relaxed structure and formation energy", "method": {"name": "r²SCAN", "program": "dft", "known_error": "On alloys and other crystals with few anions or none in our tests, it missed measured formation enthalpies by 0.05 eV per atom and volumes by 1.5% on average. Its competing phases and elements may have used any of our builds. Put on one zero, their energies agreed within 0.13 meV per atom in nine of ten, but about one magnetic run in fifty ended in another state."}, "notes": ["A learned potential took the relaxation's first steps, and DFT finished it. No distortion of lower symmetry was looked for, except any that an order of spins or orbitals brings, so the crystal may be unstable against one.", "The hull is built from a list of measured and predicted phases of these elements, in the same method. Most of those were relaxed by a learned potential and then loosely by DFT, which in a few left the potential's cell as it was.", "In our tests the cohesive energies of 22 transition metals missed by 0.4 eV per atom on average, and a compound carries its elements' errors in proportion.", "The states at the Fermi level are averaged over about 0.1 eV.", "A label such as Ca1 counts that element's sites, in the structure's order.", "The formation energy is relative to fcc Ca, double hcp La and fcc Pd (ferromagnetic in r²SCAN, unlike the real metal; the moments lower that metal by about 10 meV per Pd atom).", "Our list of phases has no other structure of this formula, so none was compared."], "values": {"formation_energy_eV_per_atom": -0.589, "energy_above_hull_meV_per_atom": 46, "cohesive_energy_eV_per_atom": 3.6, "band_gap_eV": 0.0, "states_at_fermi_level_per_eV_per_atom": 0.34, "unenhanced_sommerfeld_coefficient_mJ_per_K2_per_mol_of_atoms": 0.81, "density_g_per_cm3": 4.61, "volume_Å3_per_atom": 26.38, "magnetic_order": "none", "dimensions_of_bonding": 3, "is_polar": false, "nearest_neighbours_Å": {"La–Pd": 2.94, "Ca–Pd": 2.99}, "neighbours": {"Ca1": "6 Pd (3 at 3.00 and 3 at 3.16 Å) and 6 Ca (3 at 3.47 and 3 at 3.50 Å)", "Ca2": "5 Pd at 2.99 to 3.27 Å, 5 Ca (2 at 3.47, 1 at 3.50 and 2 at 3.53 Å) and 1 La at 3.73 Å", "La": "6 Pd at 2.94 Å and 6 Ca at 3.73 Å", "Pd": "1 La at 2.94 Å, 7 Ca at 2.99 to 3.27 Å and 2 Pd at 3.36 Å"}, "lowest_mixture_of_other_formulas": [{"formula": "Ca3Pd2", "space_group": "R-3", "share_of_atoms": 0.733, "formation_energy_eV_per_atom": -0.621, "structure_is_from": "the Materials Project"}, {"formula": "Ca7Pd3", "space_group": "Pnma", "share_of_atoms": 0.133, "formation_energy_eV_per_atom": -0.503, "structure_is_by_analogy": true}, {"formula": "LaPd", "space_group": "Cmcm", "share_of_atoms": 0.133, "formation_energy_eV_per_atom": -0.844, "structure_is_from": "the Materials Project"}], "energy_above_that_mixture_meV_per_atom": 46}, "structure": {"cell": {"a": 8.633, "c": 18.393}, "sites": [["Ca", "6c", 0, 0, 0.3455], ["Ca", "18f", 0.0134, 0.3112, 0.2203], ["La", "3a", 0, 0, 0], ["Pd", "18f", 0.0018, 0.323, 0.0513]], "relaxed_in": "r²SCAN", "before_relaxation": {"source": "a calculated one from the Alexandria database", "space_group": "R-3", "cell": {"a": 8.663, "c": 18.575}, "sites": [["Ca", "6c", 0, 0, 0.3415], ["Ca", "18f", 0.0113, 0.3173, 0.2206], ["La", "3a", 0, 0, 0], ["Pd", "18f", 0.0016, 0.3242, 0.0523]]}}, "notes_on_the_results": {"notes": ["No lower state came from starting with parallel spins."]}, "run_times": {"relaxation_and_ground_state": ["The learned potential PET-MAD, first guess at the structure, which DFT may not use (15 atoms): 17 s on 4 vCPUs (AMD EPYC).", "r²SCAN single point, 2 runs (15 atoms): 9 s (80 k-points, light settings) and 13 s (3×3×3 k-mesh, spin-polarised) on 4 vCPUs (AMD EPYC).", "r²SCAN single point, 3 runs (15 atoms): from 13 s (80 k-points, spin-polarised, light settings) to 29 s (324 k-points) on 16 vCPUs (Intel Xeon), summing to 58 s.", "r²SCAN relaxation (15 atoms, 98 k-points, 5 steps): 27 s on 16 vCPUs (Intel Xeon).", "r²SCAN single point with band energies (15 atoms, 5×5×5 k-mesh, bands at 112 k-points): 18 s on 16 vCPUs (Intel Xeon).", "Together these used 30 vCPU-minutes."]}}